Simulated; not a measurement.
{"material": "amorphous C₇₈H₂₂ at 1.973 g/cm³", "family": "covalent amorphous films", "design": {"base": "C", "second": "H", "second_percent": 22, "third": null, "third_percent": 0, "fourth": null, "fourth_percent": 0, "packing": 66}, "nominal_atomic_percent": {"C": 78.0, "H": 22.0}, "method": "One cell of this glass, which learned potentials quenched from the melt and DFT then relaxed. One cell's values scatter about the glass's. Springs hindered gas molecules from forming while it was hot, and where there is Si they also hinder any O from bonding to C or H. The density is an input. So fast a quench leaves far more dangling bonds than a real film has, and the composition may really crystallise or unmix. VASP then calculated the cells in r²SCAN+rVV10 at one k-point, without spin. A cell counts as relaxed if no force is over 0.15 eV/Å. A learned potential proposes how the ions follow a strain or a field, and directions in which it slides are pinned. That can leave one cell's modulus a fifth too high. The moduli are Voigt's averages, an upper bound. Neighbours are counted within 0.4 Å of the sum of their covalent radii but not across four-membered rings, and their means are over the atoms other than hydrogen. The mean bond length averages each kind of bond's median, and leaves out bonds to hydrogen. The formation energy is from the elements' crystals and molecules, whose runs had their own cutoff and k-meshes, with no correction. The electrons' responses are plain r²SCAN's. The spectrum is of independent electrons on a finer mesh, with the empty bands raised by HSE06's shift. The index is at 633 nm, from ε∞ in a finite field, with that spectrum's dispersion. A defect's absorption can pull a cell's index below √ε∞.", "check_against_measurements": {"summary": "Against measurements on deposited films, at their measured densities, this method's mean error, and its root-mean-square error in a change, were: Young's modulus 15% high and 31% (9 cases, and 4 with no value); index 31% high and 76% (10 cases, and 7 with no value); dielectric constant κ 4% low and 23% (13 cases, and 1 with no value). Over amorphous materials of all sorts, they were 1% high and 2% for 50 bond lengths, and 1% high and 13% for 53 coordination numbers. The index did no better than predicting no change. No formation energy or thermal conductivity was compared.", "properties": {"Young's modulus": {"bar": "missed, with an error in a change of 31%, against a bar of 22% and 143% for predicting no change", "least_change_taken_as_resolved": "37%"}, "dielectric constant κ": {"bar": "missed, with an error in a change of 23%, against a bar of 15% and 40% for predicting no change", "least_change_taken_as_resolved": "27%"}, "mean bond length": {"bar": "missed, with an error in a change of 2.7% among films, against a bar of 2% and 22% for predicting no change", "least_change_taken_as_resolved": "4%"}, "mean coordination number": {"bar": "missed, with an error in a change of 13% (15% among films), against a bar of 10% and 69% for predicting no change", "least_change_taken_as_resolved": "17%"}}, "failed": {"refractive index": "an error in a change of 76%, against a bar of 3.5% and 18% for predicting no change"}}, "atoms_in_the_cell": {"C": 92, "H": 26}, "density_g_per_cm3": 1.973, "youngs_modulus_gpa": 171.817, "mean_coordination": 3.109, "mean_bond_length_angstrom": 1.434, "formation_energy_ev_per_atom": 0.356, "pressure_gpa": 0.902, "bulk_modulus_gpa": 113.415, "shear_modulus_gpa": 68.864, "hse06_gap_between_levels_at_gamma_ev": 0.554, "failures": ["It gave no response to a field. Its gap in r²SCAN is under 0.25 eV, which is too narrow for a finite field."], "structure_from_the_learned_potential": {"cubic_cell_side_angstrom": 9.838, "positions_angstrom": {"C": [[1.248, 5.549, 6.027], [9.516, 1.547, 7.001], [1.466, 6.949, 1.036], [6.878, 0.88, 1.015], [2.046, 4.446, 8.055], [0.171, 9.684, 8.77], [6.328, 7.943, 4.79], [9.179, 2.236, 4.48], [5.64, 2.337, 2.504], [8.658, 1.88, 5.779], [1.452, 3.841, 2.772], [4.415, 9.403, 6.562], [7.007, 9.426, 0.408], [1.092, 7.262, 8.473], [1.712, 4.135, 4.146], [1.387, 4.316, 0.519], [9.448, 8.956, 6.311], [4.712, 9.184, 3.521], [5.955, 7.108, 9.018], [7.691, 1.786, 8.701], [0.096, 2.238, 9.449], [4.231, 7.793, 3.357], [6.843, 3.359, 5.463], [5.783, 6.902, 5.537], [2.167, 7.93, 7.565], [0.234, 0.907, 9.805], [3.909, 2.242, 8.34], [7.199, 1.981, 0.208], [4.811, 6.42, 9.437], [8.621, 4.832, 1.715], [7.225, 8.33, 1.322], [9.071, 3.791, 2.527], [0.625, 8.432, 9.276], [7.534, 6.329, 3.348], [7.963, 6.049, 2.005], [6.541, 0.975, 6.656], [1.513, 6.231, 2.209], [3.341, 1.476, 9.086], [0.755, 9.161, 1.756], [4.521, 8.664, 7.755], [6.134, 9.705, 3.12], [7.439, 6.741, 9.37], [6.183, 5.574, 5.278], [8.663, 3.393, 3.823], [1.883, 5.031, 9.242], [1.337, 5.394, 4.583], [5.796, 3.388, 1.587], [3.383, 4.375, 5.909], [0.468, 0.591, 1.36], [3.166, 9.351, 5.876], [9.713, 6.457, 7.916], [1.153, 6.549, 3.67], [5.783, 9.363, 4.614], [6.256, 1.095, 2.281], [0.87, 7.686, 4.387], [2.863, 0.299, 4.683], [3.396, 7.98, 8.213], [2.028, 6.48, 9.536], [3.585, 0.291, 3.568], [4.794, 3.018, 7.587], [9.693, 0.11, 7.417], [4.635, 6.882, 2.425], [3.474, 7.164, 9.438], [7.28, 2.086, 5.956], [2.57, 3.347, 5.091], [6.939, 0.777, 8.038], [7.663, 7.017, 0.962], [8.308, 6.482, 8.309], [4.608, 5.49, 2.514], [6.997, 8.606, 2.674], [5.773, 8.402, 8.447], [7.633, 4.027, 4.477], [5.024, 5.122, 0.147], [4.642, 3.886, 6.553], [0.642, 3.176, 0.57], [5.074, 4.686, 1.456], [0.837, 8.378, 5.518], [0.066, 5.926, 6.616], [7.205, 5.347, 4.3], [9.794, 1.248, 3.677], [7.099, 7.625, 3.646], [0.908, 8.212, 0.784], [5.845, 4.297, 5.867], [2.455, 5.15, 6.826], [0.308, 1.552, 2.395], [5.583, 0.21, 5.945], [6.752, 3.224, 0.581], [0.42, 2.943, 2.034], [9.007, 2.406, 8.228], [2.085, 8.567, 6.331], [6.655, 9.445, 8.841], [1.643, 4.834, 1.864]], "H": [[4.338, 5.011, 3.442], [1.924, 0.831, 4.699], [3.509, 7.503, 4.11], [7.024, 4.057, 9.794], [9.019, 5.845, 5.989], [3.273, 0.827, 2.678], [3.708, 5.122, 5.182], [5.203, 7.266, 1.595], [8.762, 9.415, 5.601], [5.821, 2.895, 7.904], [3.02, 6.039, 7.108], [3.519, 7.843, 0.464], [5.015, 2.463, 3.38], [1.804, 3.397, 7.984], [8.918, 8.097, 6.71], [7.722, 6.226, 7.425], [2.773, 0.813, 9.69], [0.676, 1.938, 6.759], [0.993, 8.932, 2.782], [9.773, 0.226, 4.011], [8.959, 4.796, 0.693], [8.939, 3.453, 7.919], [3.229, 2.691, 4.531], [5.352, 4.418, 9.239], [2.013, 2.696, 5.769], [5.039, 7.095, 6.29]]}}, "structure_relaxed_by_dft": {"cubic_cell_side_angstrom": 9.838, "positions_angstrom": {"C": [[1.248, 5.535, 6.006], [9.475, 1.489, 6.995], [1.457, 6.929, 1.027], [6.869, 0.889, 1.033], [2.046, 4.424, 8.041], [0.108, 9.631, 8.76], [6.332, 7.953, 4.802], [9.203, 2.239, 4.478], [5.641, 2.357, 2.51], [8.646, 1.859, 5.758], [1.432, 3.813, 2.765], [4.402, 9.424, 6.568], [6.983, 9.437, 0.422], [1.106, 7.246, 8.467], [1.691, 4.1, 4.142], [1.39, 4.294, 0.503], [9.419, 8.907, 6.262], [4.704, 9.179, 3.518], [5.97, 7.13, 8.945], [7.674, 1.811, 8.707], [0.101, 2.201, 9.416], [4.22, 7.768, 3.368], [6.828, 3.353, 5.439], [5.797, 6.913, 5.553], [2.161, 7.939, 7.563], [0.208, 0.872, 9.779], [3.941, 2.338, 8.466], [7.226, 1.982, 0.235], [4.804, 6.442, 9.433], [8.618, 4.832, 1.705], [7.216, 8.333, 1.315], [9.05, 3.771, 2.502], [0.593, 8.397, 9.27], [7.51, 6.323, 3.329], [7.95, 6.056, 1.977], [6.541, 0.977, 6.661], [1.508, 6.209, 2.204], [3.404, 1.573, 9.24], [0.665, 9.123, 1.753], [4.502, 8.693, 7.757], [6.126, 9.716, 3.128], [7.443, 6.773, 9.332], [6.195, 5.58, 5.287], [8.648, 3.373, 3.799], [1.904, 5.011, 9.236], [1.33, 5.37, 4.574], [5.809, 3.409, 1.582], [3.383, 4.34, 5.899], [0.434, 0.556, 1.35], [3.155, 9.364, 5.867], [9.727, 6.454, 7.897], [1.144, 6.526, 3.661], [5.775, 9.38, 4.605], [6.252, 1.115, 2.302], [0.876, 7.659, 4.376], [2.853, 0.299, 4.655], [3.381, 8.008, 8.225], [2.037, 6.472, 9.528], [3.577, 0.288, 3.538], [4.801, 3.123, 7.685], [9.614, 0.046, 7.416], [4.567, 6.862, 2.425], [3.468, 7.184, 9.461], [7.281, 2.078, 5.935], [2.561, 3.309, 5.096], [6.906, 0.81, 8.063], [7.665, 7.03, 0.941], [8.319, 6.49, 8.284], [4.536, 5.442, 2.496], [6.979, 8.604, 2.671], [5.776, 8.412, 8.429], [7.609, 4.007, 4.441], [5.15, 5.225, 0.156], [4.649, 3.899, 6.584], [0.647, 3.146, 0.551], [5.041, 4.673, 1.44], [0.835, 8.366, 5.508], [0.07, 5.94, 6.592], [7.191, 5.341, 4.278], [9.828, 1.244, 3.684], [7.094, 7.629, 3.646], [0.856, 8.171, 0.776], [5.856, 4.309, 5.878], [2.457, 5.125, 6.814], [0.303, 1.523, 2.384], [5.585, 0.225, 5.951], [6.811, 3.237, 0.616], [0.41, 2.915, 2.016], [9.009, 2.398, 8.188], [2.077, 8.578, 6.321], [6.617, 9.477, 8.872], [1.617, 4.823, 1.859]], "H": [[4.373, 4.967, 3.457], [1.913, 0.837, 4.669], [3.627, 7.451, 4.225], [7.147, 4.049, 9.835], [9.024, 5.901, 5.954], [3.277, 0.839, 2.649], [3.712, 5.074, 5.158], [5.113, 7.244, 1.573], [8.767, 9.405, 5.537], [5.831, 3.038, 8.022], [3.019, 6.021, 7.091], [3.493, 7.879, 0.487], [5.007, 2.498, 3.38], [1.792, 3.372, 7.959], [8.834, 8.057, 6.617], [7.732, 6.221, 7.399], [2.873, 0.905, 0.038], [0.669, 1.809, 6.744], [0.837, 8.886, 2.792], [9.808, 0.224, 4.031], [8.991, 4.798, 0.688], [8.97, 3.447, 7.865], [3.215, 2.657, 4.519], [5.864, 4.762, 9.343], [2.007, 2.662, 5.787], [5.051, 7.088, 6.313]]}}, "run_times": ["melt and quenches on learned NEPs in LAMMPS, and an anneal on PET-MAD-S 1.6, 6 runs (118 to 119 atoms): 5,817 to 6,933 s each on 4 vCPUs (AMD EPYC).", "r²SCAN+rVV10 relaxation in VASP, 5 runs (118 to 119 atoms): 327 to 442 s each on 16 vCPUs (AMD EPYC).", "a step, with no result, 3 runs: 33 to 82 s each on 16 vCPUs (AMD EPYC, Intel Xeon).", "r²SCAN+rVV10 elastic constants in VASP, 5 runs (118 to 119 atoms): 574 to 1,176 s each on 16 vCPUs (AMD EPYC, Intel Xeon).", "HSE06 levels in VASP, 3 runs (118 atoms): 53 to 118 s each on 16 vCPUs (AMD EPYC).", "r²SCAN optical spectrum in VASP, 3 runs (118 atoms): 353 to 393 s each on 16 vCPUs (AMD EPYC)."]}